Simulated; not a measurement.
{"formula": "CsCuGeF6", "space_group": "C2", "property": "relaxed structure and formation energy", "method": {"name": "r²SCAN", "program": "dft", "known_error": "On oxides and halides in our tests, it missed measured formation enthalpies by 0.07 eV per atom and volumes by 1% on average. Its competing phases and elements may have used any of our builds. Put on one zero, their energies agreed within 0.13 meV per atom in nine of ten, but about one magnetic run in fifty ended in another state."}, "notes": ["The hull is built from a list of measured and predicted phases of these elements, in the same method. Most of those were relaxed by a learned potential and then loosely by DFT, which in a few left the potential's cell as it was.", "In our tests the cohesive energies of 22 transition metals missed by 0.4 eV per atom on average, and a compound carries its elements' errors in proportion.", "A label such as F1 counts that element's sites, in the structure's order.", "The formation energy is relative to bcc Cs, fcc Cu, diamond Ge and F₂ molecules.", "Our list of phases has no other structure of this formula, so none was compared.", "r²SCAN puts Cu's and Ag's filled d levels too high, so such a compound's gap is typically 1 to 2 eV too narrow, and can close."], "structure": {"cell": {"a": 5.68, "b": 9.853, "c": 5.947, "beta": 91.24}, "sites": [["Cs", "2a", 0, 0, 0], ["Cu", "2b", 0, 0.342, 0.5], ["Ge", "2b", 0, 0.6884, 0.5], ["F", "4c", 0.1796, 0.5613, 0.3767], ["F", "4c", 0.1832, 0.7021, 0.7465], ["F", "4c", 0.1889, 0.8225, 0.3766]], "relaxed_in": "r²SCAN", "before_relaxation": {"source": "a calculated one from the Alexandria database", "space_group": "C2", "cell": {"a": 5.737, "b": 10.235, "c": 5.932, "beta": 92.02}, "sites": [["Cs", "2a", 0, 0, 0], ["Cu", "2b", 0, 0.3356, 0.5], ["Ge", "2b", 0, 0.6865, 0.5], ["F", "4c", 0.1789, 0.5638, 0.3721], ["F", "4c", 0.189, 0.7017, 0.7499], ["F", "4c", 0.1887, 0.8205, 0.3736]]}}, "values": {"formation_energy_eV_per_atom": -2.467, "energy_above_hull_meV_per_atom": 83, "cohesive_energy_eV_per_atom": 3.99, "band_gap_eV": 2.05, "gap_is_direct": false, "least_direct_gap_eV": 2.19, "density_g_per_cm3": 3.82, "volume_Å3_per_atom": 18.49, "magnetic_order": "none", "dimensions_of_bonding": 3, "is_polar": true, "nearest_neighbours_Å": {"Ge–F": 1.78, "Cu–F": 1.91, "Cs–F": 2.98}, "neighbours": {"Cs": "8 F (6 at 2.98 to 3.06 and 2 at 3.47 Å) [4 more F at 4.14 to 4.26 Å]", "Cu": "6 F (2 at 1.91, 2 at 2.51 and 2 at 2.72 Å, the nearest two 168° apart)", "Ge": "6 F (4 at 1.78 and 2 at 1.86 Å) [GeF₆ octahedron, angles 87 to 94°]", "F1": "1 Ge at 1.78 Å, 1 Cu at 2.51 Å (Ge–F–Cu 104°) and 1 Cs at 2.98 Å", "F2": "1 Ge at 1.78 Å, 1 Cu at 2.72 Å (Ge–F–Cu 89°) and 2 Cs at 3.06 and 3.47 Å", "F3": "1 Ge at 1.86 Å, 1 Cu at 1.91 Å (Ge–F–Cu 117°) and 1 Cs at 3.02 Å"}, "shortest_distances_of_other_pairs_Å": {"Cu–Ge": 3.22}, "lowest_mixture_of_other_formulas": [{"formula": "CsGeF5", "space_group": "Pmc2_1", "share_of_atoms": 0.778, "formation_energy_eV_per_atom": -2.886, "structure_is_by_analogy": true}, {"formula": "CuF2", "space_group": "P2_1/c", "share_of_atoms": 0.167, "formation_energy_eV_per_atom": -1.833, "structure_is_from": "the Materials Project"}, {"formula": "Cu", "share_of_atoms": 0.056}], "energy_above_that_mixture_meV_per_atom": 83}, "notes_on_the_results": {"notes": ["DFT reaches this structure both by itself and after a learned potential has taken the relaxation's first steps. No distortion of lower symmetry was looked for, except any that an order of spins or orbitals brings, so the crystal may be unstable against one.", "Through its 6 F, Cu shares edges with 3 Ge. Through its 6 F, Ge shares edges with 3 Cu. That count leaves out Cs.", "No moments survive from a start with parallel spins.", "The band gap is indirect, from the zone-boundary point k = (0, 1, 0.5) to Γ. The least direct gap lies at Γ. Here k is in the reciprocal axes of the conventional cell."]}, "run_times": {"relaxation_and_ground_state": ["The learned potential PET-MAD, first guess at the structure, which DFT may not use (9 atoms): 12 s on 4 vCPUs (Intel Xeon).", "r²SCAN single point, 3 runs (9 atoms): from 20 s (60 k-points, spin-polarised) to 41 s (240 k-points) on 4 vCPUs (Intel Xeon), summing to 84 s.", "r²SCAN relaxation, 2 runs (9 atoms): 23 s (36 k-points, 6 steps) and 33 s (60 k-points, 7 steps) on 4 vCPUs (Intel Xeon).", "r²SCAN single point with band energies, 2 runs (9 atoms, 60 k-points): 13 s (bands at 20 k-points) and 21 s (bands at 110 k-points) on 4 vCPUs (Intel Xeon).", "Together these used 12 vCPU-minutes."]}}